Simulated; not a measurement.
{"formula": "Ag6Mo10O33", "space_group": "P-1", "property": "point defect", "of": {"defect": "interstitial Ag"}, "method": {"name": "HSE06 supercell at one k-point, with the atoms held where r²SCAN left them after a search in PBEsol, and corrected for its size", "program": "VASP 6.6.1, with our DFT code for the band gap and the permittivities, and pydefect 0.10.1 for the correction"}, "notes": ["Charges from +3 to −1 were calculated, in a supercell of 98 atoms whose images lie 9.5 Å apart. There, at one mean-value k-point, away from Γ, VASP relaxed ten defect structures with PBEsol, and then, with r²SCAN, the best at each charge that the defect held. A relaxation stops, often at its first step in the second functional, once it is predicted to gain under 4 meV more in the first or 8 meV in the second, and that gain is counted. One that runs out of steps may have up to 50 meV left. The size correction (after Kumagai and Oba) uses a static permittivity of 12 to 30 by axis.", "Where Ag has a partly filled d or f shell, its levels are less sure, since its structures and spins come from semilocal functionals, and a hybrid too can misplace such a shell.", "Each charge's spin was chosen at a k-point that splits degenerate levels, and in PBEsol unless another came close there, so a higher one may be the true one. Only its likeliest places were calculated, so a lower one may have been missed. Only the nearest neighbours are listed, so longer bonds may be left out.", "In such a compound of Mo, HSE06's gap may be too wide as well as too narrow, and the levels' depths err with it.", "The remaining notes are on the crystal's structure and ground state.", "r²SCAN puts Cu's and Ag's filled d levels too high, so such a compound's gap is typically 0.8 to 1.5 eV too narrow, and can close."], "caution": "Some of these results are doubtful; see the notes after them.", "structure": {"cell": {"a": 7.527, "b": 8.18, "c": 11.269, "alpha": 83.68, "beta": 77.36, "gamma": 74.75}, "sites": [["Ag", "2i", 0.1606, 0.478, 0.2098], ["Ag", "2i", 0.347, 0.0146, 0.2474], ["Ag", "2i", 0.494, 0.4472, 0.7621], ["Mo", "2i", 0.0678, 0.7647, 0.5074], ["Mo", "2i", 0.1505, 0.2041, 0.97], ["Mo", "2i", 0.182, -0.0007, 0.6842], ["Mo", "2i", 0.2904, 0.797, 0.9836], ["Mo", "2i", 0.4348, 0.2281, 0.4922], ["O", "1a", 0, 0, 0], ["O", "2i", 0.0302, 0.0115, 0.3764], ["O", "2i", 0.0373, 0.6201, 0.6264], ["O", "2i", 0.0993, 0.1713, 0.7742], ["O", "2i", 0.1054, 0.6686, 0.0218], ["O", "2i", 0.1787, 0.2122, 0.1181], ["O", "2i", 0.1778, 0.6512, 0.3814], ["O", "2i", 0.1864, 0.1756, 0.5188], ["O", "2i", 0.215, 0.8273, 0.7879], ["O", "2i", 0.2574, 0.3539, 0.8887], ["O", "2i", 0.2937, 0.8242, 0.5303], ["O", "2i", 0.327, 0.8006, 0.1301], ["O", "2i", 0.3484, 0.0065, 0.9208], ["O", "2i", 0.3915, 0.3826, 0.5917], ["O", "2i", 0.4049, 0.3306, 0.3531], ["O", "2i", 0.4432, 0.0148, 0.6216], ["O", "2i", 0.4839, 0.6509, 0.9147]], "relaxed_in": "r²SCAN", "starting_structure": "a calculated one from the Materials Project"}, "values": {"host_band_gap_eV": 3.12, "stable_charges": [1, 0], "further_charges_may_be_stable": true, "transition_levels": [{"charges": "+1/0", "above_valence_band_eV": 2.58, "below_conduction_band_eV": 0.54}]}, "ground_state": {"method": "r²SCAN", "program": "our DFT code", "energy_above_hull_meV_per_atom": 15, "magnetic_order": "none"}, "notes_on_the_results": {"notes": ["VASP then ran HSE06 on three of the defect's structures and on the perfect cell, with the atoms held. Those are the states that were stable in r²SCAN or might become so, with any other spin that lay lowest in PBEsol but that neither of the two could hold, and the hybrid hasn't tested any other charge. The valence-band top is the perfect cell's highest level, moved by r²SCAN's step from its k-point to the true top, and the gap of 3.1 eV is HSE06's by our DFT code.", "As the Fermi level rises through the gap, the defect's charge goes from +1 to 0. (+1/0) lies 2.58 eV above the valence-band top and 0.54 eV below the conduction-band bottom. No negative state was found to be stable in the gap (but no starting structure put a second electron into the first one's distortion).", "Counting from the valence-band top, the study from r²SCAN's energies, in the same gap, has (+1/0) at 2.42 eV. That study's energy at a charge of 0 isn't plain r²SCAN's, whose self-interaction tends to spread a carrier. The trapped electron's energy is taken from its orbital, as calculated in the same structure without that carrier.", "At a charge of +1, it has 4 O at 2.17 to 2.65 Å. At a charge of 0, with one unpaired electron and 68% of the atoms' spin on one Mo, it has 3 O at 2.17 to 2.37 Å.", "At a charge of 0, HSE06 leaves a force of 1.0 eV/Å, net of any in the perfect cell, on an atom, so that state might gain up to some tenths of an eV by relaxing. With self-interaction taken out, the study in r²SCAN traps an electron 0.70 eV from the conduction-band bottom, at a charge of 0. Methods can differ by half an eV or more on such a carrier, even on one structure."], "on_the_method": {"known_error": "This sort of defect wasn't checked systematically, but donors' levels deeper than 0.1 eV were 0.3 eV from measured ones on average, and anion vacancies' 0.5 eV."}}, "run_times": {"this_property": ["Our DFT code, r²SCAN single point (49 atoms, 18 k-points): 11 s on 16 vCPUs (AMD EPYC).", "Our DFT code, HSE06 single point with band energies (49 atoms, 18 k-points, bands at 4 k-points): 8.1 min on 32 vCPUs (AMD EPYC).", "Our DFT code, r²SCAN single point with band energies (49 atoms, 32 k-points, bands at 4 k-points): 18 s on 16 vCPUs (AMD EPYC).", "Our DFT code, r²SCAN DFPT Γ-point phonons, permittivity and Born charges with their ground state (49 atoms, 32 k-points, further k-points of its own for the field's response): 8.8 min on 16 vCPUs (AMD EPYC).", "Our DFT code, r²SCAN DFPT Γ-point phonons with their ground state (49 atoms, 96 k-points): 34 min on 16 vCPUs (AMD EPYC).", "pydefect, finite-size charge corrections, 18 runs: 2 to 6 s each on 4 vCPUs, summing to 66 s.", "Its runs, timed or not, include those on the perfect crystal, and the semilocal search for the defect's structures."]}}